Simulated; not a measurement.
{"series": "Ions by the loss of X from Si(iBu)X2, in the gas", "what_changes": "the ligand X", "about": "These values are gathered from the members' own records, and the series may have further members that aren't given here. A pair of members is compared in the methods that have both. The methods disagree on it if two put it in opposite orders, each by more than any stated margin, and it's otherwise too close to tell if one is within that margin. Signs are counted likewise. A percentage is null where the mean size is within the margin. Agreement between methods doesn't show that they're right.", "quantities": [{"quantity": "the threshold at 0 K of dissociative attachment, with the electron on what is lost, in eV", "methods_and_checks": ["A threshold is the least energy that an electron has to bring for the parts at rest, with no barrier or resonance calculated, and a negative one means that the step gives out energy. Single points in PySCF, in a triple-zeta basis with diffuse functions (quadruple zeta for CCSD(T)), on ωB97X-D3(BJ) structures, with a shared spin–orbit shift and, unless the value is vertical, zero-point energy. A member may never have been made. Each ion has the lowest form that any start reached. Other isomers weren't searched for, and may lie lower. Thresholds of attachment aren't checked against measurements."], "members": [{"member": "e⁻ + SiH2(iBu) → SiH(iBu) + H⁻ (X = H)", "ωB97M-V": 1.98, "PBE0-D3(BJ)": 2.36, "r²SCAN-D4": 2.44, "B2GP-PLYP-D3(BJ)": 2.37, "CCSD(T)": 2.13}, {"member": "e⁻ + SiMe2(iBu) → SiMe(iBu) + CH3⁻ (X = Me)", "ωB97M-V": 2.51, "PBE0-D3(BJ)": 2.89, "r²SCAN-D4": 2.91, "B2GP-PLYP-D3(BJ)": 2.72, "CCSD(T)": 2.58}, {"member": "e⁻ + Si(iBu)F2 → Si(iBu)F + F⁻ (X = F)", "ωB97M-V": 1.69, "PBE0-D3(BJ)": 1.99, "r²SCAN-D4": 2.18, "B2GP-PLYP-D3(BJ)": 1.85, "CCSD(T)": 1.81}, {"member": "e⁻ + Si(iBu)Cl2 → Si(iBu)Cl + Cl⁻ (X = Cl)", "ωB97M-V": -0.29, "PBE0-D3(BJ)": 0.06, "r²SCAN-D4": 0.15, "B2GP-PLYP-D3(BJ)": -0.09, "CCSD(T)": -0.19}], "agreement": {"margin": 0.05, "all methods": {"on_each_member's_sign": {"agree": 3, "disagree": 1}, "on_each_pair's_order": {"agree": 6, "disagree": 0}}, "PBE0-D3(BJ) against ωB97M-V": {"on_each_member's_sign": {"agree": 3, "disagree": 1}, "on_each_pair's_order": {"agree": 6, "disagree": 0}, "mean_difference": 0.353, "mean_absolute_difference_as_percent_of_the_mean_size": 21.8, "mean_absolute_difference_in_changes_between_members_as_percent_of_their_mean_size": 3.1}, "r²SCAN-D4 against ωB97M-V": {"on_each_member's_sign": {"agree": 3, "disagree": 1}, "on_each_pair's_order": {"agree": 6, "disagree": 0}, "mean_difference": 0.448, "mean_absolute_difference_as_percent_of_the_mean_size": 27.7, "mean_absolute_difference_in_changes_between_members_as_percent_of_their_mean_size": 3.3}, "B2GP-PLYP-D3(BJ) against ωB97M-V": {"on_each_member's_sign": {"agree": 4, "disagree": 0}, "on_each_pair's_order": {"agree": 6, "disagree": 0}, "mean_difference": 0.24, "mean_absolute_difference_as_percent_of_the_mean_size": 14.8, "mean_absolute_difference_in_changes_between_members_as_percent_of_their_mean_size": 8.1}, "CCSD(T) against ωB97M-V": {"on_each_member's_sign": {"agree": 4, "disagree": 0}, "on_each_pair's_order": {"agree": 6, "disagree": 0}, "mean_difference": 0.11, "mean_absolute_difference_as_percent_of_the_mean_size": 6.8, "mean_absolute_difference_in_changes_between_members_as_percent_of_their_mean_size": 3.0}}}, {"quantity": "the threshold at 0 K of dissociative ionisation, in eV", "methods_and_checks": ["A threshold is the least energy that an electron has to bring for the parts at rest, with no barrier or resonance calculated, and a negative one means that the step gives out energy. Single points in PySCF, in a triple-zeta basis with diffuse functions (quadruple zeta for CCSD(T)), on ωB97X-D3(BJ) structures, with a shared spin–orbit shift and, unless the value is vertical, zero-point energy. A member may never have been made. Each ion has the lowest form that any start reached. Other isomers weren't searched for, and may lie lower. The check that follows covers only the members that are marked as within it. On 16 measured thresholds of dissociative ionisation (of halomethanes, three hydrides and three carbonyls), ωB97M-V is off by a mean of 0.25 eV (2.1%), which passes the limit of 3% that was set beforehand, as do its trends."], "members": [{"member": "e⁻ + SiH2(iBu) → SiH(iBu)⁺ + H + 2 e⁻ (X = H)", "ωB97M-V": 10.54, "PBE0-D3(BJ)": 10.5, "r²SCAN-D4": 10.6, "B2GP-PLYP-D3(BJ)": 10.59, "CCSD(T)": 10.75}, {"member": "e⁻ + SiMe2(iBu) → SiMe(iBu)⁺ + CH3 + 2 e⁻ (X = Me)", "ωB97M-V": 9.99, "PBE0-D3(BJ)": 9.97, "r²SCAN-D4": 9.87, "B2GP-PLYP-D3(BJ)": 10.0, "CCSD(T)": 10.16}, {"member": "e⁻ + Si(iBu)F2 → Si(iBu)F⁺ + F + 2 e⁻ (X = F)", "ωB97M-V": 13.23, "PBE0-D3(BJ)": 13.16, "r²SCAN-D4": 13.31, "B2GP-PLYP-D3(BJ)": 13.34, "CCSD(T)": 13.46}, {"member": "e⁻ + Si(iBu)Cl2 → Si(iBu)Cl⁺ + Cl + 2 e⁻ (X = Cl)", "ωB97M-V": 11.4, "PBE0-D3(BJ)": 11.42, "r²SCAN-D4": 11.48, "B2GP-PLYP-D3(BJ)": 11.44, "CCSD(T)": 11.53}], "agreement": {"margin": 0.05, "all methods": {"on_each_member's_sign": {"agree": 4, "disagree": 0}, "on_each_pair's_order": {"agree": 6, "disagree": 0}}, "PBE0-D3(BJ) against ωB97M-V": {"on_each_member's_sign": {"agree": 4, "disagree": 0}, "on_each_pair's_order": {"agree": 6, "disagree": 0}, "mean_difference": -0.0275, "mean_absolute_difference_as_percent_of_the_mean_size": 0.3, "mean_absolute_difference_in_changes_between_members_as_percent_of_their_mean_size": 2.7}, "r²SCAN-D4 against ωB97M-V": {"on_each_member's_sign": {"agree": 4, "disagree": 0}, "on_each_pair's_order": {"agree": 6, "disagree": 0}, "mean_difference": 0.025, "mean_absolute_difference_as_percent_of_the_mean_size": 0.8, "mean_absolute_difference_in_changes_between_members_as_percent_of_their_mean_size": 5.9}, "B2GP-PLYP-D3(BJ) against ωB97M-V": {"on_each_member's_sign": {"agree": 4, "disagree": 0}, "on_each_pair's_order": {"agree": 6, "disagree": 0}, "mean_difference": 0.0525, "mean_absolute_difference_as_percent_of_the_mean_size": 0.5, "mean_absolute_difference_in_changes_between_members_as_percent_of_their_mean_size": 2.9}, "CCSD(T) against ωB97M-V": {"on_each_member's_sign": {"agree": 4, "disagree": 0}, "on_each_pair's_order": {"agree": 6, "disagree": 0}, "mean_difference": 0.185, "mean_absolute_difference_as_percent_of_the_mean_size": 1.6, "mean_absolute_difference_in_changes_between_members_as_percent_of_their_mean_size": 3.2}}}, {"quantity": "the threshold at 0 K of dissociative attachment, with the electron on what remains, in eV", "methods_and_checks": ["A threshold is the least energy that an electron has to bring for the parts at rest, with no barrier or resonance calculated, and a negative one means that the step gives out energy. Single points in PySCF, in a triple-zeta basis with diffuse functions (quadruple zeta for CCSD(T)), on ωB97X-D3(BJ) structures, with a shared spin–orbit shift and, unless the value is vertical, zero-point energy. A member may never have been made. Each ion has the lowest form that any start reached. Other isomers weren't searched for, and may lie lower. Thresholds of attachment aren't checked against measurements."], "members": [{"member": "e⁻ + SiH2(iBu) → SiH(iBu)⁻ + H (X = H)", "ωB97M-V": 2.04, "PBE0-D3(BJ)": 2.02, "r²SCAN-D4": 2.05, "B2GP-PLYP-D3(BJ)": 2.11, "CCSD(T)": 2.04}, {"member": "e⁻ + SiMe2(iBu) → SiMe(iBu)⁻ + CH3 (X = Me)", "ωB97M-V": 2.15, "PBE0-D3(BJ)": 2.18, "r²SCAN-D4": 2.03, "B2GP-PLYP-D3(BJ)": 2.18, "CCSD(T)": 2.09}, {"member": "e⁻ + Si(iBu)F2 → Si(iBu)F⁻ + F (X = F)", "ωB97M-V": 4.67, "PBE0-D3(BJ)": 4.62, "r²SCAN-D4": 4.77, "B2GP-PLYP-D3(BJ)": 4.77, "CCSD(T)": 4.7}, {"member": "e⁻ + Si(iBu)Cl2 → Si(iBu)Cl⁻ + Cl (X = Cl)", "ωB97M-V": 2.47, "PBE0-D3(BJ)": 2.54, "r²SCAN-D4": 2.59, "B2GP-PLYP-D3(BJ)": 2.51, "CCSD(T)": 2.4}], "agreement": {"margin": 0.05, "all methods": {"on_each_member's_sign": {"agree": 4, "disagree": 0}, "on_each_pair's_order": {"agree": 5, "disagree": 0, "too_close_to_tell": 1}}, "PBE0-D3(BJ) against ωB97M-V": {"on_each_member's_sign": {"agree": 4, "disagree": 0}, "on_each_pair's_order": {"agree": 6, "disagree": 0}, "mean_difference": 0.0075, "mean_absolute_difference_as_percent_of_the_mean_size": 1.5, "mean_absolute_difference_in_changes_between_members_as_percent_of_their_mean_size": 5.0}, "r²SCAN-D4 against ωB97M-V": {"on_each_member's_sign": {"agree": 4, "disagree": 0}, "on_each_pair's_order": {"agree": 5, "disagree": 0, "too_close_to_tell": 1}, "mean_difference": 0.0275, "mean_absolute_difference_as_percent_of_the_mean_size": 3.1, "mean_absolute_difference_in_changes_between_members_as_percent_of_their_mean_size": 9.9}, "B2GP-PLYP-D3(BJ) against ωB97M-V": {"on_each_member's_sign": {"agree": 4, "disagree": 0}, "on_each_pair's_order": {"agree": 6, "disagree": 0}, "mean_difference": 0.06, "mean_absolute_difference_as_percent_of_the_mean_size": 2.1, "mean_absolute_difference_in_changes_between_members_as_percent_of_their_mean_size": 2.9}, "CCSD(T) against ωB97M-V": {"on_each_member's_sign": {"agree": 4, "disagree": 0}, "on_each_pair's_order": {"agree": 5, "disagree": 0, "too_close_to_tell": 1}, "mean_difference": -0.025, "mean_absolute_difference_as_percent_of_the_mean_size": 1.4, "mean_absolute_difference_in_changes_between_members_as_percent_of_their_mean_size": 4.4}}}]}